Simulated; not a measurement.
{"material": "amorphous Tb₀.₇P₀.₃O₁.₁N₀.₄₇ on GaN", "family": "amorphous insulators on GaN and silicon carbide", "design": {"channel": "GaN", "host": "Tb", "guest": "P", "share": 0.3, "nitrogen": 0.3}, "what": "one periodic stack of amorphous Tb₀.₇P₀.₃O₁.₁N₀.₄₇ and GaN(0001), with two interfaces", "formula": "Ga120Tb30H18N143O52P13", "method": "Quenched from the melt with the learned potential PET-MAD, and partly relaxed in r²SCAN (our DFT code) with the channel's inner planes held. The barriers use this stack's line-up, HSE06 edges for the channel, and dielectric-dependent PBE0 edges for the vibrating glass. The channel is two mirrored halves, whose backs are capped with hydrogen and face each other across a gap.", "check_against_measurements": {"summary": "Barriers for holes were compared with 18 photoemission values from three groups, mostly of simple oxides on GaN. A change of insulator within one group's values was 0.63 eV off, against 1.03 eV for predicting no change, but among the metal oxides alone it was hardly better than predicting no change. Barriers for electrons failed the same check (1.6 eV off, no better than no change), and oxynitrides, the interface's own dipole and the other properties are unchecked.", "properties": {"barrier for holes": {"bar": "missed, with an error in a change of 0.63 eV, where 0.5 was allowed and predicting no change gives 1.03", "least_change_taken_as_resolved": "0.65 eV"}}, "failed": {"barrier for electrons": "an error in a change of 1.63 eV, against a bar of 0.50 and 1.60 for predicting no change"}}, "known_limit": "Against 12 measured cases on GaN and SiC, ten of this method's conduction edges were within about 0.8 eV, as often high as low. MgO's was about 3 eV too low, and that of an oxide of Al and Ti 1.5 eV too high. So a change in the barrier for electrons between insulators was no better than predicting none. Where our DFT code holds a lanthanide's 4f shell in the core, it uses pslibrary's PAW files with an added f projector. That projector was set by agreement with VASP, so a repeat in VASP isn't wholly independent.", "caveats": ["The learned potential treated Tb as Y. DFT has Tb with its 4f shell in the core, so the edges leave out any 4f levels.", "By our own rule, a cell is partly crystallised if its cations' strongest Bragg peak is over half a perfect crystal's. Glassy ones have 0.15 to 0.4 of it, and some lie between.", "The hybrid's gaps of these glasses can miss those of real films by about 2 eV either way. Silica's is 9.9 eV against a measured 8.9 (Afanas'ev and Stesmans, 2000), and MgO's barriers on GaN are 2.3 eV for holes and 0.1 for electrons, against a measured 1.2 and 2.8 (Supardan and colleagues, 2019)."], "quench_ps": 13.8, "partly_crystallised": false, "strongest_bragg_peak_of_the_cations": 0.249, "barriers_ev": {"electrons": 1.843, "holes": -0.241}, "r2scan_gap_at_one_k_point_ev": 0.983, "largest_force_left_ev_angstrom": 0.18, "structure_from_learned_potential": {"lattice_angstrom": [[9.567, 5.524, 0.0], [-9.567, 5.524, 0.0], [0.0, 0.0, 46.56]], "sites_fractional": [["Ga", 0.0157, 0.4909, 0.6072], ["Ga", 0.1555, 0.8172, 0.6037], ["Ga", 0.9974, 0.9941, 0.6011], ["Ga", 0.1709, 0.3341, 0.5976], ["Ga", 0.34, 0.6772, 0.5997], ["Ga", 0.338, 0.1603, 0.6049], ["Ga", 0.4852, 0.4893, 0.6059], ["Ga", 0.6655, 0.829, 0.5987], ["Ga", 0.5032, 0.9993, 0.6049], ["Ga", 0.6799, 0.3382, 0.6056], ["Ga", 0.829, 0.6609, 0.6027], ["Ga", 0.8312, 0.1596, 0.5999], ["N", 0.1641, 0.6589, 0.5882], ["N", 0.3296, 0.9878, 0.5901], ["N", 0.1684, 0.1639, 0.59], ["N", 0.3315, 0.5024, 0.5873], ["N", 0.5075, 0.8409, 0.586], ["N", 0.5054, 0.3322, 0.5908], ["N", 0.6583, 0.6562, 0.5893], ["N", 0.8345, 0.9964, 0.5866], ["N", 0.6673, 0.1665, 0.5895], ["N", 0.8466, 0.5008, 0.5903], ["N", 0.9963, 0.8287, 0.5887], ["N", 0.9995, 0.3253, 0.5884], ["Ga", 0.1651, 0.6653, 0.547], ["Ga", 0.333, 0.9975, 0.548], ["Ga", 0.1675, 0.1654, 0.5467], ["Ga", 0.335, 0.5016, 0.5458], ["Ga", 0.501, 0.8354, 0.5455], ["Ga", 0.5017, 0.3337, 0.5485], ["Ga", 0.6653, 0.6641, 0.5471], ["Ga", 0.8334, 0.9995, 0.5455], ["Ga", 0.6651, 0.1665, 0.5473], ["Ga", 0.8355, 0.4996, 0.5482], ["Ga", 0.9997, 0.8319, 0.5468], ["Ga", 0.9994, 0.3339, 0.5462], ["N", 0.0, 0.5, 0.5331], ["N", 0.1667, 0.8333, 0.5331], ["N", 0.0, 0.0, 0.5331], ["N", 0.1667, 0.3333, 0.5331], ["N", 0.3333, 0.6667, 0.5331], ["N", 0.3333, 0.1667, 0.5331], ["N", 0.5, 0.5, 0.5331], ["N", 0.6667, 0.8333, 0.5331], ["N", 0.5, 0.0, 0.5331], ["N", 0.6667, 0.3333, 0.5331], ["N", 0.8333, 0.6667, 0.5331], ["N", 0.8333, 0.1667, 0.5331], ["Ga", 0.0, 0.5, 0.491], ["Ga", 0.1667, 0.8333, 0.491], ["Ga", 0.0, 0.0, 0.491], ["Ga", 0.1667, 0.3333, 0.491], ["Ga", 0.3333, 0.6667, 0.491], ["Ga", 0.3333, 0.1667, 0.491], ["Ga", 0.5, 0.5, 0.491], ["Ga", 0.6667, 0.8333, 0.491], ["Ga", 0.5, 0.0, 0.491], ["Ga", 0.6667, 0.3333, 0.491], ["Ga", 0.8333, 0.6667, 0.491], ["Ga", 0.8333, 0.1667, 0.491], ["N", 0.1667, 0.6667, 0.4773], ["N", 0.3333, 1.0, 0.4773], ["N", 0.1667, 0.1667, 0.4773], ["N", 0.3333, 0.5, 0.4773], ["N", 0.5, 0.8333, 0.4773], ["N", 0.5, 0.3333, 0.4773], ["N", 0.6667, 0.6667, 0.4773], ["N", 0.8333, 1.0, 0.4773], ["N", 0.6667, 0.1667, 0.4773], ["N", 0.8333, 0.5, 0.4773], ["N", 0.0, 0.8333, 0.4773], ["N", 1.0, 0.3333, 0.4773], ["Ga", 0.1667, 0.6667, 0.4353], ["Ga", 0.3333, 1.0, 0.4353], ["Ga", 0.1667, 0.1667, 0.4353], ["Ga", 0.3333, 0.5, 0.4353], ["Ga", 0.5, 0.8333, 0.4353], ["Ga", 0.5, 0.3333, 0.4353], ["Ga", 0.6667, 0.6667, 0.4353], ["Ga", 0.8333, 1.0, 0.4353], ["Ga", 0.6667, 0.1667, 0.4353], ["Ga", 0.8333, 0.5, 0.4353], ["Ga", 0.0, 0.8333, 0.4353], ["Ga", 1.0, 0.3333, 0.4353], ["N", 0.0, 0.5, 0.4215], ["N", 0.1667, 0.8333, 0.4215], ["N", 0.0, 0.0, 0.4215], ["N", 0.1667, 0.3333, 0.4215], ["N", 0.3333, 0.6667, 0.4215], ["N", 0.3333, 0.1667, 0.4215], ["N", 0.5, 0.5, 0.4215], ["N", 0.6667, 0.8333, 0.4215], ["N", 0.5, 0.0, 0.4215], ["N", 0.6667, 0.3333, 0.4215], ["N", 0.8333, 0.6667, 0.4215], ["N", 0.8333, 0.1667, 0.4215], ["Ga", 0.0, 0.5, 0.3795], ["Ga", 0.1667, 0.8333, 0.3795], ["Ga", 0.0, 0.0, 0.3795], ["Ga", 0.1667, 0.3333, 0.3795], ["Ga", 0.3333, 0.6667, 0.3795], ["Ga", 0.3333, 0.1667, 0.3795], ["Ga", 0.5, 0.5, 0.3795], ["Ga", 0.6667, 0.8333, 0.3795], ["Ga", 0.5, 0.0, 0.3795], ["Ga", 0.6667, 0.3333, 0.3795], ["Ga", 0.8333, 0.6667, 0.3795], ["Ga", 0.8333, 0.1667, 0.3795], ["N", 0.1667, 0.6667, 0.3657], ["N", 0.3333, 1.0, 0.3657], ["N", 0.1667, 0.1667, 0.3657], ["N", 0.3333, 0.5, 0.3657], ["N", 0.5, 0.8333, 0.3657], ["N", 0.5, 0.3333, 0.3657], ["N", 0.6667, 0.6667, 0.3657], ["N", 0.8333, 1.0, 0.3657], ["N", 0.6667, 0.1667, 0.3657], ["N", 0.8333, 0.5, 0.3657], ["N", 0.0, 0.8333, 0.3657], ["N", 1.0, 0.3333, 0.3657], ["H", 0.3333, 1.0, 0.3438], ["H", 0.1667, 0.1667, 0.3438], ["H", 0.3333, 0.5, 0.3438], ["H", 0.5, 0.8333, 0.3438], ["H", 0.6667, 0.6667, 0.3438], ["H", 0.6667, 0.1667, 0.3438], ["H", 0.8333, 0.5, 0.3438], ["H", 0.0, 0.8333, 0.3438], ["H", 1.0, 0.3333, 0.3438], ["Ga", 0.9796, 0.476, 0.9967], ["Ga", 0.1662, 0.833, 0.0035], ["Ga", 0.994, 0.998, 0.9996], ["Ga", 0.1677, 0.3382, 0.9973], ["Ga", 0.3313, 0.6691, 0.9988], ["Ga", 0.3317, 0.1692, 0.0085], ["Ga", 0.5019, 0.5084, 0.9968], ["Ga", 0.6609, 0.8391, 0.0018], ["Ga", 0.4995, 0.0034, 0.001], ["Ga", 0.6539, 0.3362, 0.9994], ["Ga", 0.8401, 0.671, 0.0014], ["Ga", 0.8394, 0.1719, 0.9988], ["N", 0.1559, 0.658, 0.0116], ["N", 0.3331, 0.002, 0.0151], ["N", 0.1618, 0.1666, 0.0126], ["N", 0.3356, 0.5037, 0.0121], ["N", 0.4955, 0.8348, 0.0152], ["N", 0.4938, 0.3414, 0.0151], ["N", 0.6706, 0.6731, 0.0116], ["N", 0.8305, 0.0014, 0.0133], ["N", 0.6676, 0.1733, 0.0126], ["N", 0.8266, 0.499, 0.0125], ["N", 0.0003, 0.8364, 0.0152], ["N", 0.0046, 0.3323, 0.0149], ["Ga", 0.1648, 0.6632, 0.055], ["Ga", 0.3341, 0.999, 0.0576], ["Ga", 0.1637, 0.1674, 0.0563], ["Ga", 0.3335, 0.5001, 0.0547], ["Ga", 0.4989, 0.8328, 0.0566], ["Ga", 0.5018, 0.3367, 0.0571], ["Ga", 0.6667, 0.6671, 0.0555], ["Ga", 0.833, 0.0011, 0.0558], ["Ga", 0.6679, 0.1679, 0.0552], ["Ga", 0.8336, 0.4995, 0.0554], ["Ga", 0.9996, 0.8339, 0.0568], ["Ga", 0.0008, 0.3336, 0.0559], ["N", 0.0, 0.5, 0.0695], ["N", 0.1667, 0.8333, 0.0695], ["N", 0.0, 0.0, 0.0695], ["N", 0.1667, 0.3333, 0.0695], ["N", 0.3333, 0.6667, 0.0695], ["N", 0.3333, 0.1667, 0.0695], ["N", 0.5, 0.5, 0.0695], ["N", 0.6667, 0.8333, 0.0695], ["N", 0.5, 0.0, 0.0695], ["N", 0.6667, 0.3333, 0.0695], ["N", 0.8333, 0.6667, 0.0695], ["N", 0.8333, 0.1667, 0.0695], ["Ga", 0.0, 0.5, 0.1116], ["Ga", 0.1667, 0.8333, 0.1116], ["Ga", 0.0, 0.0, 0.1116], ["Ga", 0.1667, 0.3333, 0.1116], ["Ga", 0.3333, 0.6667, 0.1116], ["Ga", 0.3333, 0.1667, 0.1116], ["Ga", 0.5, 0.5, 0.1116], ["Ga", 0.6667, 0.8333, 0.1116], ["Ga", 0.5, 0.0, 0.1116], ["Ga", 0.6667, 0.3333, 0.1116], ["Ga", 0.8333, 0.6667, 0.1116], ["Ga", 0.8333, 0.1667, 0.1116], ["N", 0.1667, 0.6667, 0.1253], ["N", 0.3333, 1.0, 0.1253], ["N", 0.1667, 0.1667, 0.1253], ["N", 0.3333, 0.5, 0.1253], ["N", 0.5, 0.8333, 0.1253], ["N", 0.5, 0.3333, 0.1253], ["N", 0.6667, 0.6667, 0.1253], ["N", 0.8333, 1.0, 0.1253], ["N", 0.6667, 0.1667, 0.1253], ["N", 0.8333, 0.5, 0.1253], ["N", 0.0, 0.8333, 0.1253], ["N", 1.0, 0.3333, 0.1253], ["Ga", 0.1667, 0.6667, 0.1673], ["Ga", 0.3333, 1.0, 0.1673], ["Ga", 0.1667, 0.1667, 0.1673], ["Ga", 0.3333, 0.5, 0.1673], ["Ga", 0.5, 0.8333, 0.1673], ["Ga", 0.5, 0.3333, 0.1673], ["Ga", 0.6667, 0.6667, 0.1673], ["Ga", 0.8333, 1.0, 0.1673], ["Ga", 0.6667, 0.1667, 0.1673], ["Ga", 0.8333, 0.5, 0.1673], ["Ga", 0.0, 0.8333, 0.1673], ["Ga", 1.0, 0.3333, 0.1673], ["N", 0.0, 0.5, 0.1811], ["N", 0.1667, 0.8333, 0.1811], ["N", 0.0, 0.0, 0.1811], ["N", 0.1667, 0.3333, 0.1811], ["N", 0.3333, 0.6667, 0.1811], ["N", 0.3333, 0.1667, 0.1811], ["N", 0.5, 0.5, 0.1811], ["N", 0.6667, 0.8333, 0.1811], ["N", 0.5, 0.0, 0.1811], ["N", 0.6667, 0.3333, 0.1811], ["N", 0.8333, 0.6667, 0.1811], ["N", 0.8333, 0.1667, 0.1811], ["Ga", 0.0, 0.5, 0.2231], ["Ga", 0.1667, 0.8333, 0.2231], ["Ga", 0.0, 0.0, 0.2231], ["Ga", 0.1667, 0.3333, 0.2231], ["Ga", 0.3333, 0.6667, 0.2231], ["Ga", 0.3333, 0.1667, 0.2231], ["Ga", 0.5, 0.5, 0.2231], ["Ga", 0.6667, 0.8333, 0.2231], ["Ga", 0.5, 0.0, 0.2231], ["Ga", 0.6667, 0.3333, 0.2231], ["Ga", 0.8333, 0.6667, 0.2231], ["Ga", 0.8333, 0.1667, 0.2231], ["N", 0.1667, 0.6667, 0.2369], ["N", 0.3333, 1.0, 0.2369], ["N", 0.1667, 0.1667, 0.2369], ["N", 0.3333, 0.5, 0.2369], ["N", 0.5, 0.8333, 0.2369], ["N", 0.5, 0.3333, 0.2369], ["N", 0.6667, 0.6667, 0.2369], ["N", 0.8333, 1.0, 0.2369], ["N", 0.6667, 0.1667, 0.2369], ["N", 0.8333, 0.5, 0.2369], ["N", 0.0, 0.8333, 0.2369], ["N", 1.0, 0.3333, 0.2369], ["H", 0.3333, 1.0, 0.2588], ["H", 0.1667, 0.1667, 0.2588], ["H", 0.3333, 0.5, 0.2588], ["H", 0.5, 0.8333, 0.2588], ["H", 0.6667, 0.6667, 0.2588], ["H", 0.6667, 0.1667, 0.2588], ["H", 0.8333, 0.5, 0.2588], ["H", 0.0, 0.8333, 0.2588], ["H", 1.0, 0.3333, 0.2588], ["O", 0.9583, 0.4034, 0.7746], ["N", 0.4178, 0.4729, 0.6445], ["Tb", 0.314, 0.9476, 0.9214], ["Tb", 0.0389, 0.7074, 0.8817], ["O", 0.4249, 0.6628, 0.7468], ["Tb", 0.373, 0.7026, 0.8842], ["N", 0.9151, 0.3785, 0.9581], ["N", 0.4711, 0.0794, 0.8408], ["P", 0.4848, 0.8442, 0.9496], ["O", 0.5974, 0.9911, 0.743], ["O", 0.6279, 0.8455, 0.959], ["O", 0.9725, 0.4868, 0.8937], ["P", 0.3058, 0.9386, 0.8415], ["O", 0.5783, 0.3076, 0.9624], ["P", 0.5138, 0.8478, 0.6541], ["O", 0.2025, 0.5477, 0.7171], ["P", 0.3828, 0.5247, 0.8208], ["N", 0.6606, 0.0079, 0.8182], ["Tb", 0.1424, 0.5231, 0.9349], ["O", 0.0482, 0.2142, 0.8335], ["Tb", 0.707, 0.507, 0.7273], ["O", 0.2446, 0.3962, 0.7511], ["O", 0.2094, 0.7227, 0.9081], ["O", 0.7443, 0.3494, 0.643], ["O", 0.7993, 0.6393, 0.6417], ["N", 0.3499, 0.6995, 0.9582], ["O", 0.8081, 0.2487, 0.7042], ["Tb", 0.1104, 0.3237, 0.7938], ["N", 0.6674, 0.8529, 0.6403], ["O", 0.0667, 0.8675, 0.918], ["N", 0.8254, 0.9146, 0.8817], ["N", 0.4983, 0.7813, 0.6849], ["Tb", 0.6256, 0.6179, 0.6668], ["O", 0.5489, 0.6593, 0.8996], ["Tb", 0.7736, 0.2099, 0.7515], ["P", 0.8924, 0.3337, 0.8836], ["Tb", 0.0231, 0.1628, 0.931], ["O", 0.824, 0.9971, 0.6843], ["N", 0.3389, 0.373, 0.8106], ["O", 0.5107, 0.6514, 0.8062], ["P", 0.819, 0.9777, 0.6518], ["O", 0.2172, 0.2168, 0.9072], ["Tb", 0.5818, 0.2679, 0.8708], ["N", 0.5304, 0.0026, 0.6479], ["O", 0.6561, 0.2308, 0.8014], ["O", 0.5943, 0.4069, 0.6865], ["Tb", 0.6628, 0.8483, 0.7196], ["Tb", 0.1996, 0.3248, 0.8697], ["O", 0.5389, 0.5325, 0.957], ["P", 0.8231, 0.7797, 0.8724], ["Tb", 0.8633, 0.4592, 0.811], ["Tb", 0.9743, 0.2676, 0.6777], ["O", 0.9433, 0.9336, 0.8009], ["N", 0.9521, 0.1315, 0.7641], ["P", 0.5405, 0.5621, 0.8744], ["P", 0.0234, 0.8564, 0.9496], ["O", 0.3909, 0.4936, 0.7063], ["N", 0.3294, 0.7941, 0.8409], ["Tb", 0.6748, 0.2057, 0.9425], ["Tb", 0.5334, 0.8392, 0.7832], ["O", 0.1826, 0.3448, 0.9573], ["P", 0.8977, 0.9673, 0.7711], ["Tb", 0.1214, 0.8846, 0.7844], ["O", 0.676, 0.666, 0.8554], ["Tb", 0.3617, 0.2902, 0.6757], ["Tb", 0.4213, 0.3305, 0.9298], ["Tb", 0.1427, 0.1582, 0.7367], ["N", 0.2393, 0.5382, 0.8184], ["O", 0.8199, 0.6828, 0.8976], ["Tb", 0.9347, 0.5737, 0.6631], ["N", 0.9636, 0.2428, 0.8886], ["O", 0.9957, 0.9372, 0.7499], ["O", 0.4535, 0.9957, 0.7898], ["N", 0.3716, 0.7394, 0.6374], ["O", 0.064, 0.6131, 0.8364], ["O", 0.8498, 0.1263, 0.6402], ["P", 0.3212, 0.5274, 0.7315], ["O", 0.4705, 0.1664, 0.9113], ["O", 0.1443, 0.2348, 0.6928], ["O", 0.9272, 0.6581, 0.781], ["O", 0.9247, 0.5696, 0.7105], ["O", 0.2959, 0.135, 0.7635], ["O", 0.1103, 0.7747, 0.6428], ["O", 0.3995, 0.0988, 0.6983], ["O", 0.9281, 0.7792, 0.8505], ["O", 0.9388, 0.9591, 0.6404], ["O", 0.8949, 0.7066, 0.9581], ["O", 0.2028, 0.7173, 0.7913], ["Tb", 0.8479, 0.0763, 0.8497], ["O", 0.6122, 0.2742, 0.745], ["Tb", 0.6241, 0.2196, 0.6784], ["Tb", 0.3021, 0.947, 0.6631], ["N", 0.4914, 0.9865, 0.9605], ["O", 0.2034, 0.846, 0.7444], ["O", 0.7438, 0.2671, 0.8983], ["O", 0.1609, 0.8723, 0.9637], ["N", 0.9805, 0.9687, 0.9584], ["Tb", 0.7009, 0.7131, 0.9353], ["P", 0.2106, 0.6672, 0.8218], ["P", 0.5683, 0.0781, 0.8137], ["O", 0.6758, 0.4647, 0.8197], ["O", 0.6124, 0.5213, 0.7664], ["O", 0.4944, 0.8707, 0.9162], ["N", 0.4133, 0.5479, 0.8553], ["N", 0.8788, 0.2214, 0.9591], ["N", 0.7364, 0.8527, 0.7674], ["Tb", 0.7381, 0.675, 0.7988], ["O", 0.7133, 0.6904, 0.7077], ["N", 0.0595, 0.4624, 0.6476], ["Tb", 0.2933, 0.5658, 0.6684], ["O", 0.84, 0.3238, 0.8515], ["Tb", 0.5018, 0.3274, 0.7874], ["Tb", 0.415, 0.0419, 0.7423], ["Tb", 0.07, 0.6181, 0.7463], ["N", 0.3356, 0.1355, 0.6437], ["N", 0.5236, 0.4217, 0.8858], ["O", 0.2524, 0.9324, 0.8732], ["O", 0.2385, 0.4931, 0.8989]]}, "structure_after_r2scan": {"lattice_angstrom": [[9.567, 5.524, 0.0], [-9.567, 5.524, 0.0], [0.0, 0.0, 46.56]], "sites_fractional": [["Ga", 0.0169, 0.4915, 0.6075], ["Ga", 0.1547, 0.8168, 0.6036], ["Ga", 0.9991, 0.9952, 0.6007], ["Ga", 0.1719, 0.3349, 0.598], ["Ga", 0.341, 0.6787, 0.6003], ["Ga", 0.3388, 0.1605, 0.6049], ["Ga", 0.4851, 0.4894, 0.6061], ["Ga", 0.6672, 0.8304, 0.599], ["Ga", 0.5054, 0.0003, 0.6053], ["Ga", 0.6801, 0.3389, 0.6059], ["Ga", 0.8287, 0.6615, 0.6032], ["Ga", 0.8332, 0.1615, 0.6002], ["N", 0.1653, 0.6595, 0.5884], ["N", 0.3307, 0.9873, 0.5903], ["N", 0.1695, 0.1647, 0.5899], ["N", 0.3325, 0.5038, 0.5876], ["N", 0.509, 0.8418, 0.5865], ["N", 0.506, 0.3329, 0.5909], ["N", 0.659, 0.6575, 0.5895], ["N", 0.8355, 0.9978, 0.5867], ["N", 0.6687, 0.1675, 0.5899], ["N", 0.8468, 0.5017, 0.5907], ["N", 0.9962, 0.8288, 0.5887], ["N", 0.0006, 0.3261, 0.5885], ["Ga", 0.1654, 0.6653, 0.5472], ["Ga", 0.3332, 0.9973, 0.5482], ["Ga", 0.1677, 0.1658, 0.5468], ["Ga", 0.335, 0.5018, 0.5461], ["Ga", 0.5011, 0.8355, 0.5459], ["Ga", 0.5019, 0.334, 0.5485], ["Ga", 0.6652, 0.6642, 0.5474], ["Ga", 0.8334, 0.9998, 0.5456], ["Ga", 0.6653, 0.1667, 0.5476], ["Ga", 0.8358, 0.5, 0.5485], ["Ga", 0.9995, 0.8318, 0.5469], ["Ga", 0.9995, 0.334, 0.5464], ["N", 0.0, 0.5, 0.5331], ["N", 0.1667, 0.8333, 0.5331], ["N", 0.0, 0.0, 0.5331], ["N", 0.1667, 0.3333, 0.5331], ["N", 0.3333, 0.6667, 0.5331], ["N", 0.3333, 0.1667, 0.5331], ["N", 0.5, 0.5, 0.5331], ["N", 0.6667, 0.8333, 0.5331], ["N", 0.5, 0.0, 0.5331], ["N", 0.6667, 0.3333, 0.5331], ["N", 0.8333, 0.6667, 0.5331], ["N", 0.8333, 0.1667, 0.5331], ["Ga", 0.0, 0.5, 0.491], ["Ga", 0.1667, 0.8333, 0.491], ["Ga", 0.0, 0.0, 0.491], ["Ga", 0.1667, 0.3333, 0.491], ["Ga", 0.3333, 0.6667, 0.491], ["Ga", 0.3333, 0.1667, 0.491], ["Ga", 0.5, 0.5, 0.491], ["Ga", 0.6667, 0.8333, 0.491], ["Ga", 0.5, 0.0, 0.491], ["Ga", 0.6667, 0.3333, 0.491], ["Ga", 0.8333, 0.6667, 0.491], ["Ga", 0.8333, 0.1667, 0.491], ["N", 0.1667, 0.6667, 0.4773], ["N", 0.3333, 1.0, 0.4773], ["N", 0.1667, 0.1667, 0.4773], ["N", 0.3333, 0.5, 0.4773], ["N", 0.5, 0.8333, 0.4773], ["N", 0.5, 0.3333, 0.4773], ["N", 0.6667, 0.6667, 0.4773], ["N", 0.8333, 1.0, 0.4773], ["N", 0.6667, 0.1667, 0.4773], ["N", 0.8333, 0.5, 0.4773], ["N", 0.0, 0.8333, 0.4773], ["N", 1.0, 0.3333, 0.4773], ["Ga", 0.1667, 0.6667, 0.4353], ["Ga", 0.3333, 1.0, 0.4353], ["Ga", 0.1667, 0.1667, 0.4353], ["Ga", 0.3333, 0.5, 0.4353], ["Ga", 0.5, 0.8333, 0.4353], ["Ga", 0.5, 0.3333, 0.4353], ["Ga", 0.6667, 0.6667, 0.4353], ["Ga", 0.8333, 1.0, 0.4353], ["Ga", 0.6667, 0.1667, 0.4353], ["Ga", 0.8333, 0.5, 0.4353], ["Ga", 0.0, 0.8333, 0.4353], ["Ga", 1.0, 0.3333, 0.4353], ["N", 0.0, 0.5, 0.4215], ["N", 0.1667, 0.8333, 0.4215], ["N", 0.0, 0.0, 0.4215], ["N", 0.1667, 0.3333, 0.4215], ["N", 0.3333, 0.6667, 0.4215], ["N", 0.3333, 0.1667, 0.4215], ["N", 0.5, 0.5, 0.4215], ["N", 0.6667, 0.8333, 0.4215], ["N", 0.5, 0.0, 0.4215], ["N", 0.6667, 0.3333, 0.4215], ["N", 0.8333, 0.6667, 0.4215], ["N", 0.8333, 0.1667, 0.4215], ["Ga", 0.0, 0.5, 0.3795], ["Ga", 0.1667, 0.8333, 0.3795], ["Ga", 0.0, 0.0, 0.3795], ["Ga", 0.1667, 0.3333, 0.3795], ["Ga", 0.3333, 0.6667, 0.3795], ["Ga", 0.3333, 0.1667, 0.3795], ["Ga", 0.5, 0.5, 0.3795], ["Ga", 0.6667, 0.8333, 0.3795], ["Ga", 0.5, 0.0, 0.3795], ["Ga", 0.6667, 0.3333, 0.3795], ["Ga", 0.8333, 0.6667, 0.3795], ["Ga", 0.8333, 0.1667, 0.3795], ["N", 0.1667, 0.6667, 0.3657], ["N", 0.3333, 1.0, 0.3657], ["N", 0.1667, 0.1667, 0.3657], ["N", 0.3333, 0.5, 0.3657], ["N", 0.5, 0.8333, 0.3657], ["N", 0.5, 0.3333, 0.3657], ["N", 0.6667, 0.6667, 0.3657], ["N", 0.8333, 1.0, 0.3657], ["N", 0.6667, 0.1667, 0.3657], ["N", 0.8333, 0.5, 0.3657], ["N", 0.0, 0.8333, 0.3657], ["N", 1.0, 0.3333, 0.3657], ["H", 0.3333, 1.0, 0.3438], ["H", 0.1667, 0.1667, 0.3438], ["H", 0.3333, 0.5, 0.3438], ["H", 0.5, 0.8333, 0.3438], ["H", 0.6667, 0.6667, 0.3438], ["H", 0.6667, 0.1667, 0.3438], ["H", 0.8333, 0.5, 0.3438], ["H", 0.0, 0.8333, 0.3438], ["H", 1.0, 0.3333, 0.3438], ["Ga", 0.9804, 0.476, 0.9965], ["Ga", 0.167, 0.8338, 0.0031], ["Ga", 0.9946, 0.997, 0.9995], ["Ga", 0.1677, 0.3387, 0.9976], ["Ga", 0.3325, 0.6692, 0.9984], ["Ga", 0.3349, 0.1711, 0.0073], ["Ga", 0.5044, 0.5094, 0.9961], ["Ga", 0.6614, 0.8388, 0.001], ["Ga", 0.5003, 0.0029, 0.0006], ["Ga", 0.6545, 0.335, 0.9996], ["Ga", 0.8399, 0.671, 0.0007], ["Ga", 0.8393, 0.1722, 0.9987], ["N", 0.1574, 0.6593, 0.0117], ["N", 0.3339, 0.0027, 0.015], ["N", 0.1634, 0.1665, 0.0126], ["N", 0.3371, 0.5042, 0.0122], ["N", 0.4967, 0.8347, 0.0153], ["N", 0.4953, 0.3432, 0.0154], ["N", 0.6719, 0.6744, 0.012], ["N", 0.8311, 0.0015, 0.0133], ["N", 0.6675, 0.1723, 0.0132], ["N", 0.8269, 0.4994, 0.0126], ["N", 0.0009, 0.8356, 0.0153], ["N", 0.0043, 0.3325, 0.0154], ["Ga", 0.1649, 0.6633, 0.0546], ["Ga", 0.3342, 0.9993, 0.0571], ["Ga", 0.1641, 0.1674, 0.0558], ["Ga", 0.3342, 0.5004, 0.0544], ["Ga", 0.4991, 0.8328, 0.0563], ["Ga", 0.5015, 0.3369, 0.0568], ["Ga", 0.667, 0.6673, 0.055], ["Ga", 0.8327, 0.001, 0.0554], ["Ga", 0.6678, 0.1677, 0.0551], ["Ga", 0.8335, 0.4999, 0.0551], ["Ga", 0.9995, 0.8336, 0.0565], ["Ga", 0.0009, 0.3337, 0.0558], ["N", 0.0, 0.5, 0.0695], ["N", 0.1667, 0.8333, 0.0695], ["N", 0.0, 0.0, 0.0695], ["N", 0.1667, 0.3333, 0.0695], ["N", 0.3333, 0.6667, 0.0695], ["N", 0.3333, 0.1667, 0.0695], ["N", 0.5, 0.5, 0.0695], ["N", 0.6667, 0.8333, 0.0695], ["N", 0.5, 0.0, 0.0695], ["N", 0.6667, 0.3333, 0.0695], ["N", 0.8333, 0.6667, 0.0695], ["N", 0.8333, 0.1667, 0.0695], ["Ga", 0.0, 0.5, 0.1116], ["Ga", 0.1667, 0.8333, 0.1116], ["Ga", 0.0, 0.0, 0.1116], ["Ga", 0.1667, 0.3333, 0.1116], ["Ga", 0.3333, 0.6667, 0.1116], ["Ga", 0.3333, 0.1667, 0.1116], ["Ga", 0.5, 0.5, 0.1116], ["Ga", 0.6667, 0.8333, 0.1116], ["Ga", 0.5, 0.0, 0.1116], ["Ga", 0.6667, 0.3333, 0.1116], ["Ga", 0.8333, 0.6667, 0.1116], ["Ga", 0.8333, 0.1667, 0.1116], ["N", 0.1667, 0.6667, 0.1253], ["N", 0.3333, 1.0, 0.1253], ["N", 0.1667, 0.1667, 0.1253], ["N", 0.3333, 0.5, 0.1253], ["N", 0.5, 0.8333, 0.1253], ["N", 0.5, 0.3333, 0.1253], ["N", 0.6667, 0.6667, 0.1253], ["N", 0.8333, 1.0, 0.1253], ["N", 0.6667, 0.1667, 0.1253], ["N", 0.8333, 0.5, 0.1253], ["N", 0.0, 0.8333, 0.1253], ["N", 1.0, 0.3333, 0.1253], ["Ga", 0.1667, 0.6667, 0.1673], ["Ga", 0.3333, 1.0, 0.1673], ["Ga", 0.1667, 0.1667, 0.1673], ["Ga", 0.3333, 0.5, 0.1673], ["Ga", 0.5, 0.8333, 0.1673], ["Ga", 0.5, 0.3333, 0.1673], ["Ga", 0.6667, 0.6667, 0.1673], ["Ga", 0.8333, 1.0, 0.1673], ["Ga", 0.6667, 0.1667, 0.1673], ["Ga", 0.8333, 0.5, 0.1673], ["Ga", 0.0, 0.8333, 0.1673], ["Ga", 1.0, 0.3333, 0.1673], ["N", 0.0, 0.5, 0.1811], ["N", 0.1667, 0.8333, 0.1811], ["N", 0.0, 0.0, 0.1811], ["N", 0.1667, 0.3333, 0.1811], ["N", 0.3333, 0.6667, 0.1811], ["N", 0.3333, 0.1667, 0.1811], ["N", 0.5, 0.5, 0.1811], ["N", 0.6667, 0.8333, 0.1811], ["N", 0.5, 0.0, 0.1811], ["N", 0.6667, 0.3333, 0.1811], ["N", 0.8333, 0.6667, 0.1811], ["N", 0.8333, 0.1667, 0.1811], ["Ga", 0.0, 0.5, 0.2231], ["Ga", 0.1667, 0.8333, 0.2231], ["Ga", 0.0, 0.0, 0.2231], ["Ga", 0.1667, 0.3333, 0.2231], ["Ga", 0.3333, 0.6667, 0.2231], ["Ga", 0.3333, 0.1667, 0.2231], ["Ga", 0.5, 0.5, 0.2231], ["Ga", 0.6667, 0.8333, 0.2231], ["Ga", 0.5, 0.0, 0.2231], ["Ga", 0.6667, 0.3333, 0.2231], ["Ga", 0.8333, 0.6667, 0.2231], ["Ga", 0.8333, 0.1667, 0.2231], ["N", 0.1667, 0.6667, 0.2369], ["N", 0.3333, 1.0, 0.2369], ["N", 0.1667, 0.1667, 0.2369], ["N", 0.3333, 0.5, 0.2369], ["N", 0.5, 0.8333, 0.2369], ["N", 0.5, 0.3333, 0.2369], ["N", 0.6667, 0.6667, 0.2369], ["N", 0.8333, 1.0, 0.2369], ["N", 0.6667, 0.1667, 0.2369], ["N", 0.8333, 0.5, 0.2369], ["N", 0.0, 0.8333, 0.2369], ["N", 1.0, 0.3333, 0.2369], ["H", 0.3333, 1.0, 0.2588], ["H", 0.1667, 0.1667, 0.2588], ["H", 0.3333, 0.5, 0.2588], ["H", 0.5, 0.8333, 0.2588], ["H", 0.6667, 0.6667, 0.2588], ["H", 0.6667, 0.1667, 0.2588], ["H", 0.8333, 0.5, 0.2588], ["H", 0.0, 0.8333, 0.2588], ["H", 1.0, 0.3333, 0.2588], ["O", 0.957, 0.3912, 0.7744], ["N", 0.4159, 0.4702, 0.6448], ["Tb", 0.3135, 0.9505, 0.9199], ["Tb", 0.0414, 0.7014, 0.8798], ["O", 0.3763, 0.6346, 0.7495], ["Tb", 0.3731, 0.6981, 0.8837], ["N", 0.9145, 0.3786, 0.9588], ["N", 0.4711, 0.075, 0.8403], ["P", 0.4847, 0.8419, 0.9495], ["O", 0.59, 0.978, 0.7431], ["O", 0.6284, 0.8435, 0.9594], ["O", 0.9757, 0.4809, 0.8934], ["P", 0.3042, 0.9352, 0.8406], ["O", 0.5708, 0.2957, 0.964], ["P", 0.5169, 0.849, 0.6548], ["O", 0.1739, 0.5093, 0.7153], ["P", 0.3762, 0.5147, 0.82], ["N", 0.6509, 0.9862, 0.8197], ["Tb", 0.1415, 0.5205, 0.934], ["O", 0.0432, 0.1983, 0.834], ["Tb", 0.7046, 0.5036, 0.7292], ["O", 0.2294, 0.3671, 0.7498], ["O", 0.2102, 0.7201, 0.9079], ["O", 0.7401, 0.3508, 0.6438], ["O", 0.7974, 0.6405, 0.6421], ["N", 0.3508, 0.6966, 0.9583], ["O", 0.8004, 0.2385, 0.7051], ["Tb", 0.1027, 0.306, 0.7935], ["N", 0.6715, 0.8567, 0.6407], ["O", 0.0619, 0.8613, 0.9179], ["N", 0.8171, 0.8963, 0.8844], ["N", 0.5048, 0.7804, 0.6856], ["Tb", 0.6229, 0.615, 0.6679], ["O", 0.5436, 0.6453, 0.8992], ["Tb", 0.7664, 0.1987, 0.7522], ["P", 0.8937, 0.3276, 0.8831], ["Tb", 0.0234, 0.1616, 0.9313], ["O", 0.8344, 0.0014, 0.6841], ["N", 0.3316, 0.3608, 0.8112], ["O", 0.507, 0.638, 0.8059], ["P", 0.8243, 0.9826, 0.6515], ["O", 0.2171, 0.2084, 0.9085], ["Tb", 0.6, 0.2825, 0.8645], ["N", 0.5324, 0.0033, 0.6487], ["O", 0.6629, 0.2157, 0.8013], ["O", 0.5915, 0.4051, 0.6883], ["Tb", 0.6808, 0.8618, 0.7185], ["Tb", 0.2026, 0.3132, 0.8691], ["O", 0.5495, 0.5348, 0.9572], ["P", 0.8187, 0.7667, 0.8722], ["Tb", 0.8618, 0.4489, 0.8099], ["Tb", 0.977, 0.2725, 0.6793], ["O", 0.9343, 0.9186, 0.8007], ["N", 0.9403, 0.1128, 0.7635], ["P", 0.5336, 0.5521, 0.8731], ["P", 0.023, 0.8546, 0.9495], ["O", 0.3855, 0.4893, 0.7073], ["N", 0.3192, 0.7854, 0.8412], ["Tb", 0.6709, 0.2027, 0.9409], ["Tb", 0.5204, 0.8209, 0.7816], ["O", 0.1813, 0.3442, 0.9582], ["P", 0.8864, 0.9495, 0.7709], ["Tb", 0.1167, 0.8772, 0.7839], ["O", 0.6714, 0.6571, 0.8548], ["Tb", 0.3574, 0.2846, 0.6762], ["Tb", 0.4278, 0.329, 0.928], ["Tb", 0.1335, 0.1354, 0.7354], ["N", 0.2356, 0.5317, 0.817], ["O", 0.8185, 0.6656, 0.8963], ["Tb", 0.9316, 0.5725, 0.6634], ["N", 0.9623, 0.2351, 0.8892], ["O", 0.9813, 0.9168, 0.7495], ["O", 0.4521, 0.9864, 0.7897], ["N", 0.3744, 0.7409, 0.6382], ["O", 0.0576, 0.6, 0.8363], ["O", 0.8536, 0.1313, 0.6407], ["P", 0.2978, 0.5028, 0.7314], ["O", 0.4759, 0.1665, 0.9119], ["O", 0.1403, 0.2254, 0.6926], ["O", 0.9143, 0.639, 0.7811], ["O", 0.9184, 0.56, 0.7111], ["O", 0.281, 0.1108, 0.7655], ["O", 0.108, 0.7741, 0.6428], ["O", 0.3867, 0.0968, 0.699], ["O", 0.9235, 0.7743, 0.8495], ["O", 0.9428, 0.963, 0.64], ["O", 0.8959, 0.7049, 0.9586], ["O", 0.1924, 0.7116, 0.7915], ["Tb", 0.842, 0.0618, 0.8507], ["O", 0.6003, 0.2596, 0.7463], ["Tb", 0.6214, 0.2184, 0.679], ["Tb", 0.301, 0.9453, 0.6627], ["N", 0.4921, 0.984, 0.9605], ["O", 0.1963, 0.8331, 0.7435], ["O", 0.7447, 0.2666, 0.897], ["O", 0.1621, 0.8747, 0.9637], ["N", 0.9783, 0.9651, 0.9588], ["Tb", 0.7066, 0.719, 0.9329], ["P", 0.2042, 0.6586, 0.8213], ["P", 0.567, 0.0638, 0.8137], ["O", 0.6646, 0.4333, 0.8253], ["O", 0.6087, 0.5016, 0.7701], ["O", 0.497, 0.8666, 0.9163], ["N", 0.4071, 0.541, 0.8546], ["N", 0.8803, 0.2256, 0.9596], ["N", 0.7248, 0.8339, 0.7679], ["Tb", 0.7325, 0.6654, 0.8005], ["O", 0.7079, 0.685, 0.7097], ["N", 0.0591, 0.4639, 0.6477], ["Tb", 0.2922, 0.5621, 0.6677], ["O", 0.8457, 0.3181, 0.8508], ["Tb", 0.4906, 0.3027, 0.7888], ["Tb", 0.4076, 0.0274, 0.7417], ["Tb", 0.0672, 0.605, 0.7461], ["N", 0.3376, 0.135, 0.6435], ["N", 0.5151, 0.4104, 0.8838], ["O", 0.2511, 0.9329, 0.8724], ["O", 0.2385, 0.4849, 0.8989]]}, "definitions": "The barrier for holes is the channel's valence edge less the insulator's, and that for electrons is the insulator's conduction edge less the channel's. By our own rule, the glass's valence edge passes over one filled level for every 20 anions, which in oxides usually puts it 0.2 to 0.7 eV under the highest, and with nitrogen can put it further. Its conduction edge passes over up to as many empty levels that are spread over fewer than ten atoms.", "run_times": ["r²SCAN and HSE06 on the channel's crystal in our DFT code (4 atoms): 11 s on 16 vCPUs (Intel Xeon).", "melt, quench and vibrations of the glass with PET-MAD, 6 runs (103 atoms): 899 to 2,210 s each on 4 vCPUs (AMD EPYC, Intel Xeon).", "r²SCAN relaxation of the glass in our DFT code, 6 runs (103 atoms): 156 to 499 s each on 16 vCPUs (AMD EPYC, Intel Xeon).", "levels of the glass in our DFT code, once with HSE06 and twice with dielectric-dependent PBE0, 6 runs (103 atoms): 194 to 266 s each on 16 vCPUs (AMD EPYC).", "melt and quench of the insulator on the channel with PET-MAD, 10 runs (286 atoms): 1,397 to 1,764 s each on 16 vCPUs (AMD EPYC).", "r²SCAN relaxation of the stack in our DFT code, 10 runs (376 atoms): 423 to 1,496 s each on 16 vCPUs (AMD EPYC, Intel Xeon)."]}